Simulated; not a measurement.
{"formula": "RbCoNbSe3", "space_group": "P2_1/m", "property": "band gap", "method": {"name": "HSE06, without phonons or spin–orbit coupling", "program": "dft", "known_error": "In our tests on 44 magnetic insulators of 3d metals, HSE06 missed the measured gap, mostly an edge of absorption, by 0.7 eV on average, and was usually too wide."}, "notes": ["Whether the gap is direct is judged in the zone of the magnetic cell, which is twice as large as the crystal's primitive cell and folds its bands.", "HSE06 can open a false gap in a magnetic chalcogenide, pnictide or intermetallic compound of V, Cr, Fe, Co or Ni that is really a metal, or make a real gap far too wide: in one of our tests three times the measured one.", "The remaining notes are on the crystal's structure and ground state.", "r²SCAN's large moments can open a gap in a chalcogenide or pnictide of Fe, Co or Ni that is really a metal, as FeSe is, though a real gap may also be over twice as wide.", "r²SCAN can choose the wrong magnetic order, or give one to a crystal that really has none.", "r²SCAN puts the magnetic metals Cr, Fe and Co too low in energy beside many of their compounds, so this crystal's energy above the hull may be too high."], "structure": {"cell": {"a": 9.01, "b": 3.708, "c": 9.861, "beta": 116.68}, "sites": [["Rb", "2e", 0.2455, 0.25, 0.2582], ["Co", "2e", 0.086, 0.25, 0.6079], ["Nb", "2e", 0.7042, 0.25, 0.1755], ["Se", "2e", 0.1115, 0.25, 0.8577], ["Se", "2e", 0.5281, 0.25, 0.8652], ["Se", "2e", 0.7834, 0.25, 0.4572]], "relaxed_in": "r²SCAN", "starting_structure": "a calculated one from the Alexandria database"}, "values": {"band_gap_eV": 1.05, "gap_type": "indirect", "least_direct_gap_eV": 1.21}, "ground_state": {"method": "r²SCAN", "program": "dft", "energy_above_hull_meV_per_atom": 35, "band_gap_eV": 0.22, "magnetic_order": "antiferromagnetic"}, "run_times": {"this_property": ["HSE06 single point with band energies (24 atoms, 18 k-points, bands at 6 k-points, spin-polarised): 1.9 min on 32 vCPUs (Intel Xeon)."]}}